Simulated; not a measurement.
{"formula": "Sc2ZrAu6", "space_group": "C2/m", "property": "orbital make-up of the electronic states", "method": {"name": "r²SCAN, with Löwdin's projections of the states", "program": "our DFT code", "known_error": "In our tests on 61 crystals, our DFT code and VASP agreed within 0.05 eV on a centre and 1 point on a share nine times in ten, but another choice of orbitals often changes a share by 10 to 60% of itself, and typically moves a centre by 0.1 eV, or by 0.3 for an early metal's d and 0.7 for a metal's p."}, "notes": ["Our DFT code projects the states on free atoms' orbitals, made orthogonal by Löwdin's method, and our own script averages over energy, so counts and shares are approximate.", "A shell's centre is the mean energy of the middle 80% of its filled states, over all its element's atoms, and its marks are the means around their 10% and 90% points. Its count includes its share of the bonds, so a formally empty shell has one too.", "Energies are from the Fermi level, and states are counted down to −12 eV, or −17 for Sc 3d and Zr 4d. A shell may have gaps between its marks, so its centre is a mean and needn't be a level. Weight in a distant band can pull a mark far out, and the centre too.", "Densities of states are of both spins, and are converged to about 5%, except beside narrow peaks and in dips. Those at the Fermi level are averaged over about 0.1 eV, so beside a steep edge they take in its tail.", "The rest of the states lies in shells that aren't named, such as most elements' outer s, or in no orbital, as between the atoms. Most metals' empty p shells aren't projected on, so their neighbours' counts and shares take in part of that weight.", "The d shell of Sc is wide enough to take in part of the neighbours' states, so its weight in the filled states and at the Fermi level can be too high.", "These states are calculated without spin–orbit coupling, which would split Au 5d."], "values": {"filled_shells": {"Sc 3d": {"electrons_per_atom": 1.9, "centre_eV": -2.6, "lower_mark_eV": -6.3, "upper_mark_eV": -0.3}, "Zr 4d": {"electrons_per_atom": 3.1, "centre_eV": -3.09, "lower_mark_eV": -6.6, "upper_mark_eV": -0.4}, "Au 5d": {"electrons_per_atom": 9.6, "centre_eV": -5.1, "lower_mark_eV": -6.5, "upper_mark_eV": -3.6}}, "states_at_the_fermi_level_per_eV_per_atom": 0.34, "mean_states_per_eV_per_atom_in_ranges_from_the_fermi_level": {"−1.5 to 0 eV": 0.39, "−0.3 to 0 eV": 0.44, "0 to 0.3 eV": 0.43, "0 to 1.5 eV": 0.64}, "shares_at_the_fermi_level_percent": {"Sc 3d": 35, "Zr 4d": 23, "Au 5d": 9, "the rest": 33}, "states_at_the_fermi_level_per_eV_per_atom_of_its_element": {"Sc 3d": 0.54, "Zr 4d": 0.7, "Au 5d": 0.049}}, "structure": {"cell": {"a": 5.007, "b": 15.403, "c": 5.021, "beta": 119.66}, "sites": [["Sc", "4g", 0, 0.166, 0], ["Zr", "2c", 0, 0, 0.5], ["Au", "4i", 0.3291, 0, 0.1683], ["Au", "8j", 0.1693, 0.3343, 0.3333]], "relaxed_in": "r²SCAN", "starting_structure": "a calculated one from the Alexandria database"}, "ground_state": {"method": "r²SCAN", "program": "our DFT code", "energy_above_hull_meV_per_atom": 92, "magnetic_order": "none"}, "notes_on_the_results": {"notes": ["Within 1.5 eV of the Fermi level the density of states, per eV and atom and averaged over about 0.1 eV, is highest (1.18) at the upper end of that range. Within 1.5 eV of the Fermi level it is lowest (0.20) at −1.00 eV."]}, "run_times": {"this_property": ["Our DFT code, r²SCAN single point with density of states (9 atoms, 648 k-points, 3,840-point k-mesh for the density of states): 64 s on 16 vCPUs (Intel Xeon)."]}}